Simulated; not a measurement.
{"formula": "TiO2", "space_group": "I4_1/amd", "property": "a dopant's or impurity's charge states, levels and formation energy", "of": {"defect": "Hf on Ti's site"}, "series": ["Guests on Ti's site in TiO2 (I4_1/amd)", "Hf on Ti's site in different crystals"], "results": {"r²SCAN": {"method": {"name": "r²SCAN supercell at one k-point, searched from several starting structures in PBEsol, corrected for its size, and set against HSE06's band edges, with the energies of the states that are stable or nearly so from a larger supercell of 144 atoms", "program": "VASP 6.6.1 for the supercells and the alignment of the band edges, and our DFT code for the host's permittivities, gap in HSE06 and competing phases, with our own scripts for the search, the relaxations and the size correction", "known_error": "As it's run here, against 33 measured levels of 4d and 5d metals on a site (21 in Si or Ge), this method was 0.18 eV off on average, or 14% of the gap (35% at worst), and mostly too high, where guessing mid-gap is 26% off. Any that it didn't find in the gap (5) count as at its edge. That passed our mark. The tests of the method as it's run here weren't blind: the calculation, and our rules for which values count, were refined after results on those cases had been seen, though nothing was fitted to them. Formation energies were checked only for 8 interstitial 3d metals in Si, and were 0.43 eV (16%) from measured ones on average, and mostly too low.", "formation_energies": "They are VASP's, all raised by 0.35 eV, which is our DFT code's difference from it on single points at a charge of 0, each with its own elements. That is because VASP's PAW files here are lighter. At a charge of +2 the shifted energy still lies about 0.20 eV above our DFT code's. The codes' difference can change with the guest's valence and bonds, so at another charge most of that shift may not apply."}, "values": {"host_band_gap_in_HSE06_eV": 3.63, "stable_charges": [0], "further_charges_may_be_stable": true, "transition_levels": [], "formation_energy_with_fermi_level_at_valence_band_top_eV": {"0": 0.43}, "formation_energy_with_fermi_level_in_mid_gap_eV": 0.43, "growth_for_these_energies": {"favours_the_defect": "most", "chemical_potentials_from_elements_at_0_K_eV": {"Hf": -3.43, "Ti": -2.02}, "in_equilibrium_with": ["solid HfO₂ from the Materials Project"]}}, "bader_charges": {"method": "Bader's partition of r²SCAN's density in our DFT code, on VASP's structures and spins, in units of e. They are usually much smaller than formal charges.", "by_the_cell's_charge": {"+2": {"guest": 2.72, "atom_that_it_replaces": 2.37, "nearest_neighbours": [{"element": "O", "count": 6, "mean_charge": -1.14, "in_the_perfect_crystal": -1.19}]}, "0": {"guest": 2.71, "atom_that_it_replaces": 2.37, "nearest_neighbours": [{"element": "O", "count": 6, "mean_charge": -1.24, "in_the_perfect_crystal": -1.19}]}}}, "second_code": {"method": "Our DFT code repeated the stable states in r²SCAN as single points on VASP's structures and spins, with its own PAW files and its own energies of the elements. It then searched each for a lower electronic state, with the spin free and the atoms held. The structures, the band edges, any change in a larger supercell and any hydrogen-like estimate are taken from the first calculation, so those aren't checked.", "formation_energy_from_the_elements_in_mid_gap": {"dft_eV": -0.98, "difference_as_percent": 26.5}, "search_by_charge": {"+2": "It found no state more than 0.05 eV lower.", "0": "It found no state more than 0.05 eV lower."}}}, "HSE06": {"method": {"name": "HSE06 supercell at one k-point, with the atoms relaxed from where r²SCAN left them after a search in PBEsol, and corrected for its size, with r²SCAN's changes of energy in a larger supercell of 144 atoms", "program": "Our DFT code, after the semilocal runs in VASP 6.6.1, with our own scripts for the search, the relaxations and the size correction", "known_error": "As it's run here, against 33 measured levels of 4d and 5d metals on a site (21 in Si or Ge), this method was 0.12 eV off on average, or 10% of the gap (32% at worst), and mostly too high, where guessing mid-gap is 26% off. Any that it didn't find in the gap (6) count as at its edge. That passed our mark. The tests of the method as it's run here weren't blind: the calculation, and our rules for which values count, were refined after results on those cases had been seen, though nothing was fitted to them."}, "values": {"host_band_gap_eV": 3.67, "stable_charges": [0], "further_charges_may_be_stable": true, "transition_levels": []}}, "DD-RSH-CAM": {"method": {"name": "DD-RSH-CAM supercell at one k-point, with the atoms relaxed from where r²SCAN left them after a search in PBEsol, and corrected for its size, with r²SCAN's changes of energy in a larger supercell of 144 atoms", "program": "Our DFT code, after the semilocal runs in VASP 6.6.1, with our own scripts for the search, the relaxations and the size correction", "known_error": "As it's run here, against 31 measured levels of 4d and 5d metals on a site (21 in Si or Ge), this method was 0.17 eV off on average, or 13% of the gap (32% at worst), and mostly too high, where guessing mid-gap is 25% off. Any that it didn't find in the gap (6) count as at its edge. That passed our mark. It gave no value for 2 more. The tests of the method as it's run here weren't blind: the calculation, and our rules for which values count, were refined after results on those cases had been seen, though nothing was fitted to them."}, "values": {"host_band_gap_eV": 4.66, "stable_charges": [0], "further_charges_may_be_stable": true, "transition_levels": []}}}, "formation_energy_from_the_elements_in_mid_gap": {"about": "The guest comes from its element at 0 K, and any atom that it replaces returns to its own, so no compound limits their chemical potentials. The Fermi level is in the middle of HSE06's gap, and each method has its own lowest charge there. The elements have r²SCAN's structures and magnetic orders in each method, but for weak moments and moves worth under 0.05 eV, and any change that r²SCAN found in a larger supercell is added in each. Unless it's noted otherwise, the r²SCAN and rev-vdW-DF2 values are VASP's, shifted by our DFT code's difference from it on single points in r²SCAN. The HSE06 value comes from the same code and supercells as its levels, with no dispersion forces. The rev-vdW-DF2 value comes from single points in VASP on r²SCAN's structures and spins, at each charge within 0.5 eV of the lowest in r²SCAN. HSE06's and rev-vdW-DF2's formation energies haven't been checked against measurements. HSE06's value rests on elemental Hf and Ti, and a hybrid is poorly suited to a metal with partly filled d bands. The shift of VASP's values is 0.35 eV upwards.", "r²SCAN": {"program": "VASP, shifted towards our DFT code", "charge": 0, "energy_eV": -0.98}, "HSE06": {"program": "our DFT code", "charge": 0, "energy_eV": -0.95, "by_charge_with_fermi_level_at_valence_band_top_eV": {"0": -0.95}}, "rev-vdW-DF2": {"program": "VASP, shifted towards our DFT code", "charge": 0, "energy_eV": -0.79}, "agreement": {"on_the_sign": "they agree", "spread_eV": 0.19, "spread_as_percent_of_the_mean_size": 21}}, "explaining_quantities": {"about": "These are for the first supercell, and the charges that came out stable, except those whose energy is only an estimate. Each functional relaxes from the last one's structure, and stops once it's predicted to gain under 8 meV more (16 in r²SCAN, after its first step), so distances may be a few hundredths of an Å off its own minimum, or still the last one's. One k-point can split bonds that should be equal, by as much as 6% for a soft centre in a narrow gap, and so a splitting of that size doesn't show a real distortion. A guest's move off its site may be false too. Orbitals are Kohn–Sham ones at the supercell's one k-point, which misses the band edges, and count from that functional's own valence-band top with no correction for the cell's charge, so they aren't transition levels. The nearest atoms needn't all be bonded.", "host_band_edges_on_r²SCAN's_structure_with_the_mean_potentials_aligned": {"r²SCAN": {"valence_band_top_eV": 0.0, "conduction_band_bottom_eV": 2.51}, "HSE06": {"valence_band_top_eV": -0.63, "conduction_band_bottom_eV": 3.0}}, "host_static_permittivity_in_r²SCAN_principal_values": [27.2, 58.1, 58.1], "r²SCAN": {"moments_and_shares": "within VASP's atomic spheres", "nearest_atoms_of_the_replaced_atom_Å": {"O": [1.93, 1.93, 1.93, 1.93, 1.99, 1.99]}, "by_charge": {"+2": {"is_settled": false, "nearest_atoms_Å": {"O": [1.96, 1.99, 2.0, 2.06, 2.08, 2.22]}, "guest_off_its_site_Å": 0.06, "largest_move_of_a_host_atom_Å": 0.72, "the_cell's_moment_μB": 0, "highest_filled_orbital": {"eV": -0.02, "percent_on_the_guest": 0}, "lowest_empty_orbital": {"eV": 2.96, "percent_on_the_guest": 0}}, "0": {"no_atom_moved_in_this_functional": true, "nearest_atoms_Å": {"O": [2.01, 2.01, 2.01, 2.01, 2.08, 2.09]}, "guest_off_its_site_Å": 0.0, "largest_move_of_a_host_atom_Å": 0.1, "the_cell's_moment_μB": 0, "highest_filled_orbital": {"eV": -0.1, "percent_on_the_guest": 0}, "lowest_empty_orbital": {"eV": 2.96, "percent_on_the_guest": 0}}}}, "HSE06": {"moments_and_shares": "Hirshfeld's and Voronoi's, in our DFT code", "nearest_atoms_of_the_replaced_atom_Å": {"O": [1.94, 1.94, 1.93, 1.93, 1.98, 1.98]}, "by_charge": {"+2": {"is_settled": false, "nearest_atoms_Å": {"O": [1.97, 2.0, 2.02, 2.08, 2.09, 2.25]}, "guest_off_its_site_Å": 0.07, "largest_move_of_a_host_atom_Å": 0.73, "the_cell's_moment_μB": 0, "highest_filled_orbital": {"eV": -0.07, "percent_on_the_guest": 0}, "lowest_empty_orbital": {"eV": 4.18, "percent_on_the_guest": 0}}, "0": {"nearest_atoms_Å": {"O": [2.02, 2.03, 2.03, 2.03, 2.09, 2.09]}, "guest_off_its_site_Å": 0.0, "largest_move_of_a_host_atom_Å": 0.12, "the_cell's_moment_μB": 0, "highest_filled_orbital": {"eV": -0.11, "percent_on_the_guest": 0}, "lowest_empty_orbital": {"eV": 4.16, "percent_on_the_guest": 0}}}}, "DD-RSH-CAM": {"moments_and_shares": "Hirshfeld's and Voronoi's, in our DFT code", "nearest_atoms_of_the_replaced_atom_Å": {"O": [1.94, 1.94, 1.94, 1.94, 1.96, 1.96]}, "by_charge": {"+2": {"is_settled": false, "nearest_atoms_Å": {"O": [1.96, 2.01, 2.02, 2.07, 2.07, 2.26]}, "guest_off_its_site_Å": 0.07, "largest_move_of_a_host_atom_Å": 0.76, "the_cell's_moment_μB": 0, "highest_filled_orbital": {"eV": -0.12, "percent_on_the_guest": 0}, "lowest_empty_orbital": {"eV": 5.16, "percent_on_the_guest": 0}}, "0": {"nearest_atoms_Å": {"O": [2.03, 2.03, 2.03, 2.03, 2.09, 2.09]}, "guest_off_its_site_Å": 0.0, "largest_move_of_a_host_atom_Å": 0.12, "the_cell's_moment_μB": 0, "highest_filled_orbital": {"eV": -0.11, "percent_on_the_guest": 0}, "lowest_empty_orbital": {"eV": 5.13, "percent_on_the_guest": 0}}}}}, "structure": {"host": {"relaxed_in": "r²SCAN", "relaxed_by": "our DFT code", "origin_choice": 2, "cell": {"a": 3.778, "c": 9.58}, "sites": [["Ti", "4a", 0, 0.75, 0.125], ["O", "8e", 0, 0.25, 0.0823]], "starting_structure": "a measured one from the Crystallography Open Database"}, "defect_in_r²SCAN": {"supercell_vectors_Å": [[0.0, 0.0, 9.58], [-7.555, 7.555, 0.0], [-9.444, -1.889, 4.79]], "the_16_nearest_atoms_from_the_guest_by_charge_Å": {"+2, not settled": [["O", 1.92, 0.02, 0.39], ["O", -0.1, -1.93, -0.48], ["O", -0.15, 1.94, -0.48], ["O", 0.04, 0.02, 2.06], ["O", -0.08, 0.02, -2.08], ["O", -2.17, 0.15, 0.48], ["Ti", 0.01, -1.89, -2.46], ["Ti", -0.17, 1.92, -2.44], ["Ti", 1.99, 0.0, 2.41], ["Ti", -1.67, 0.01, 2.69], ["O", -3.22, -0.08, 1.52], ["Ti", -0.02, -3.79, -0.05], ["Ti", -0.06, 3.8, -0.04], ["O", 1.77, 1.9, -2.79], ["Ti", 3.81, 0.03, -0.06], ["O", 1.91, -1.88, 2.76]], "0": [["O", -0.02, 1.96, -0.46], ["O", 1.96, 0.0, 0.47], ["O", 0.0, -1.96, -0.46], ["O", -1.96, 0.01, 0.47], ["O", 0.01, 0.0, -2.08], ["O", 0.01, -0.01, 2.09], ["Ti", -0.01, 1.91, -2.44], ["Ti", 1.91, -0.01, 2.44], ["Ti", -1.92, 0.0, 2.44], ["Ti", 0.01, -1.93, -2.44], ["Ti", -0.01, 3.81, -0.01], ["Ti", 3.81, -0.01, 0.02], ["Ti", -3.81, 0.01, 0.02], ["Ti", 0.01, -3.81, -0.01], ["O", 1.88, 1.9, -2.8], ["O", -1.9, -1.88, 2.81]]}}}, "notes": {"on all the methods": ["Charges from +2 to −2 were calculated, in a supercell of 72 atoms whose images lie 9.6 Å apart. There, at one mean-value k-point, away from Γ, VASP relaxed 35 defect structures with PBEsol, and then, with r²SCAN, the best at each charge that the defect held. A relaxation stops, often at its first step in the second functional, once it is predicted to gain under 4 meV more in the first or 8 meV in the second (16 after its first step), and that gain is counted. One that runs out of steps may have up to 50 meV left. The size correction (after Kumagai and Oba) uses a static permittivity of 27 to 58 by axis. Of the structures in PBEsol, 16 began from random distortions, at charges of +2 and 0, and eleven of these came to no usable end. Where PBEsol left other forms near the best there, the lowest few were relaxed in r²SCAN too. That stage, with its finds carried to nearby charges, lowered the first supercell's own state by 0.22 eV at +2.", "An electron that might trap itself beside it wasn't sought.", "This Hf has no valence electron left to give once the defect's charge is 0, so at +2 the further holes are on the host's atoms.", "Only the nearest neighbours are listed, so longer bonds may be left out.", "Every value leaves out spin–orbit coupling, which in r²SCAN hardly changes the host's gap. It is strong in the 5d shell of Hf, so any level or spin that involves that shell is less sure.", "The host was relaxed with its symmetry kept. On a coarser k-mesh that both codes took, VASP's gap with the supercell's PAW files differs from our DFT code's in HSE06 by −0.082 eV (−2.3%), and in DD-RSH-CAM by −0.095 eV (−2.1%). The conduction-band bottom is set by our DFT code's gap, so depths below it from VASP's cells would change by as much against VASP's own.", "DD-RSH-CAM's share of exact exchange comes from the electronic permittivity in r²SCAN, and wasn't made self-consistent. Fitted to the screening in the random-phase approximation on r²SCAN's bands, its inverse range is 1.39 Å⁻¹.", "The search can still miss a lower structure. In 91 settled defects of a random sample, twelve further random starting structures at each charge that they held lowered the least energy at some Fermi level by over 0.1 eV in 11, in r²SCAN's first supercell. The median of those falls was 0.4 eV (17% of the gap), and the largest 1.9 eV. Counting unstable charges too, 27 of 424 states fell by over 0.1 eV. This record's values include no such further random structures.", "At a charge of +2, the stage with random starts replaced the search's earlier state, for a gain of under 0.5 eV. That earlier state didn't go on to any larger supercell or hybrid, where it could be the lower. ", "To scale any error here, 0.1 eV is 2.8% of this crystal's gap in HSE06. The tests and other runs of ours that the methods' notes cite mostly used earlier builds of the programs."], "on r²SCAN": ["Aligned by the mean electrostatic potential, HSE06's valence-band top lies 0.63 eV below r²SCAN's, and its conduction-band bottom 0.49 eV above r²SCAN's, whose gap is 2.51 eV with the supercell's settings. Unless it is said below, a deep level stays put while those edges move, so its depth changes by that edge's shift.", "With r²SCAN, VASP also relaxed the states that are stable or nearly so in a larger supercell, of 144 atoms whose images lie 12.2 Å apart, and corrected them likewise. That changed their energies by −0.04 eV at +2, +0.02 eV at +1 with the hole trapped and 0.00 eV at 0. The results include those changes, while the structures and the relaxation that follows a capture are the first cell's. Any other charge takes the change of the nearest one that was repeated without a trapped carrier. Counting from the valence-band top, the first cell alone gave (+2/+1) at 0.44 eV; (+1/0) at 0.46 eV. Not all of that is settled.", "At a charge of 0, it has 6 O at 2.01 to 2.09 Å, where Ti had 6 O at 1.93 to 1.99 Å. At a charge of +2, it has 6 O at 1.96 to 2.22 Å, where Ti had 6 O at 1.93 to 1.99 Å, and one O atom has moved 0.7 Å towards the defect's site, and two O have formed a bond of 1.50 Å.", "The following capture's numbers are only for information, and aren't settled, since the energy of one of its two charges isn't. At a charge of +1 the defect can capture an electron from the conduction-band bottom, which frees 3.19 eV. The atoms then move, by 2.0 amu^½ Å in mass-weighted distance, and give 1.03 eV to phonons, so the emission peaks at 2.17 eV. Of that relaxation, 0.26 eV is the correction for the cell's size, mostly for the ions' polarisation beyond it. The motion and its forces are only those within the cell. By the forces that set off that motion, the phonons' mean energy is 60 meV, and so the Huang–Rhys factor is 17. That makes the band 0.59 eV wide at half its height in the cold, and 0.65 eV at 300 K. The two states' parabolas cross 1.1 eV up, which is the classical barrier to capture without light. Any error in HSE06's gap passes into these energies. This capture is at the level (+1/0), 0.44 eV above the valence-band top and 3.19 eV below the conduction-band bottom. That isn't among the levels above, since the state at a charge of +1 misses being stable by 0.03 eV where it comes nearest. In that state the hole traps itself. 65% of its orbital is on one O. The O's 2 bonds to Ti, of 1.95 Å, lengthen by 0.12 Å, and its bond to Hf, of 2.08 Å, lengthens by 0.12 Å.", "Where Hf has a partly filled d or f shell, its levels are less sure, since r²SCAN misplaces such a shell.", "At a charge of +2, but for the move of the valence-band top to HSE06's, holes are bound hardly more deeply than in the perfect crystal, if at all, and may lie on the host. So that charge isn't counted. Whether a charge more positive than 0 is stable isn't known, since that turns on an energy that this method can't give.", "These numbers aren't settled, and are only for information. With the Fermi level at the valence-band top, the formation energy came out at −0.51 eV at a charge of +2 and −0.01 eV at +1. Counted from the valence-band top, the runs put the level (+2/0) at 0.47 eV.", "O₂ is taken as no richer than at 1000 K and 1 bar, and all else is at 0 K.", "In such a compound of Ti, HSE06's gap may be too wide as well as too narrow, and the levels' depths err with it. The edges' error also passes into the formation energies of charged states, and of those with a shallow or localised carrier.", "The chemical potentials rest on energies at 0 K in r²SCAN, by our DFT code, of the elements, the host and any competing phases, each relaxed within its symmetry and searched for lower magnetic states in small cells. Those phases were picked from lists of known and predicted crystals by earlier calculations and learned potentials' estimates, so one may have been missed. Unmeasured cells that seem to be only the host with a little of the guest weren't counted.", "The formation energy depends only on the difference between the two chemical potentials, and other pairs may give the same."], "on HSE06": ["Our DFT code then relaxed the perfect cell and three of the defect's structures in HSE06, on the same lattice. The perfect cell's atoms moved by up to 0.01 Å, which gained 0.06 eV, and the defect's structures were given the same moves beforehand. The valence-band top and the gap of 3.67 eV are HSE06's by our DFT code for the crystal's own cell, whose atoms were relaxed likewise, but on a k-mesh and with its symmetry kept. That widened the gap by 0.04 eV.", "The study in r²SCAN has these doubts. At a charge of +2, but for the move of the valence-band top to HSE06's, holes are bound hardly more deeply than in the perfect crystal, if at all, and may lie on the host. So that charge isn't counted. Whether a charge more positive than 0 is stable isn't known, since that turns on an energy that this method can't give. The hybrid started only from its structures, so a level beside a charge of +2 isn't settled here either.", "At a charge of +2, some of the holes are in a bond between the host's own O atoms. In HSE06 the lowest such bond that we found in the perfect crystal, calculated likewise, has its own level (+2/0) 0.83 eV above the valence-band top. The defect's state in HSE06 lies 0.06 eV higher than it would with such holes in such bonds far away, so they are taken as the host's, and that method counts no charge from +2 up. Whether a charge more positive than 0 is stable isn't known.", "At each structure's end our DFT code searched for a lower electronic state, with the net spin free. The atoms were held in that search, so it can miss a state that is lower only once they have moved. For the states that count it found none more than 0.03 eV lower.", "With r²SCAN, VASP also relaxed the states that are stable or nearly so in a larger supercell, of 144 atoms whose images lie 12.2 Å apart, and corrected them likewise. That changed their energies by −0.04 eV at +2, +0.02 eV at +1 and 0.00 eV at 0. HSE06 wasn't run in that cell, and its energies at those charges are given the same changes. Any other charge takes the change of the nearest one that was repeated without a trapped carrier. Where its own hole is spread and not trapped, that state takes the change of the one without it.", "As the Fermi level rises through the gap, the defect's charge seems to go from +2 to 0. (+2/0) isn't settled, and came out 0.80 eV above the valence-band top and 2.88 eV below the conduction-band bottom. It takes more than one electron at once (negative U), and there the charge +1 lies 0.23 eV higher. No negative state was found to be stable in the gap.", "Counting from the valence-band top, the study from r²SCAN's energies, in HSE06's gap of 3.63 eV on r²SCAN's structure, has (+2/0) at 0.47 eV. Not all of that study's levels are settled.", "At a charge of 0, it has 6 O at 2.02 to 2.09 Å, where Ti had 6 O at 1.94 to 1.97 Å. At a charge of +2, it has 6 O at 1.97 to 2.25 Å, where Ti had 6 O at 1.94 to 1.97 Å, and one O atom has moved 0.7 Å towards the defect's site, and two O have formed a bond of 1.47 Å.", "The defect's own relaxation in HSE06 gained 0.07 eV at +2, 0.08 eV at +1 and 0.02 eV at 0.", "The following capture's numbers are only for information, and aren't settled, since one of its two states isn't counted as stable. At a charge of +2 the defect can capture an electron from the conduction-band bottom, which frees 2.65 eV. Its luminescence isn't settled, since with the atoms held the charge of +1 didn't stay on the defect, so these numbers are only for information. The atoms then move, by 6.4 amu^½ Å in mass-weighted distance, and give 3.08 eV to phonons, which is more than that, so it gives off no light. Of that relaxation, 0.11 eV is the correction for the cell's size, mostly for the ions' polarisation beyond it. The motion and its forces are only those within the cell. By the forces that set off that motion, the phonons' mean energy is 8 meV, and so the Huang–Rhys factor is 393. The two states' parabolas cross 0.02 eV up, which is the classical barrier to capture without light. Any error in HSE06's gap passes into these energies. This capture is at the level (+2/+1), 1.02 eV above the valence-band top and 2.65 eV below the conduction-band bottom. That isn't among the levels above, since the state at a charge of +1 misses being stable by 0.23 eV where it comes nearest. In that state, with one unpaired electron and 78% of the atoms' spin on one O, it has 6 O at 2.02 to 2.27 Å, where Ti had 6 O at 1.94 to 1.97 Å.", "Where Hf has a partly filled d or f shell, its levels are less sure, since its starting structures and spins come from semilocal functionals, and a hybrid too can misplace such a shell.", "In such a compound of Ti, HSE06's gap may be too wide as well as too narrow, and the levels' depths err with it."], "on DD-RSH-CAM": ["Our DFT code then relaxed the perfect cell and three of the defect's structures in DD-RSH-CAM, on the same lattice. The perfect cell's atoms moved by up to 0.02 Å, which gained 0.19 eV, and the defect's structures were given the same moves beforehand. The valence-band top and the gap of 4.66 eV are DD-RSH-CAM's by our DFT code for the crystal's own cell, whose atoms were relaxed likewise, but on a k-mesh and with its symmetry kept. That widened the gap by 0.09 eV. DD-RSH-CAM's share of exact exchange falls from 100% at short range to 17% at long range, which is the inverse of the crystal's electronic permittivity, and is half way between at 0.3 Å. Where a band edge is made of d levels whose shell isn't full, DD-RSH-CAM's gap can be far too wide: by 1 to 3 eV in the monoxides from MnO to NiO (Liu et al., 2020, J. Phys.: Condens. Matter 32, 015502). In our tests it is 0.7 eV too wide in TiO₂, whose shell is empty, and in LiCoO₂, whose cobalt has no moment, it is 6.5 eV where HSE06 gives 4.2.", "The study in r²SCAN has these doubts. At a charge of +2, but for the move of the valence-band top to HSE06's, holes are bound hardly more deeply than in the perfect crystal, if at all, and may lie on the host. So that charge isn't counted. Whether a charge more positive than 0 is stable isn't known, since that turns on an energy that this method can't give. The hybrid started only from its structures, so a level beside a charge of +2 isn't settled here either.", "At a charge of +2, some of the holes are in a bond between the host's own O atoms. In DD-RSH-CAM the lowest such bond that we found in the perfect crystal, calculated likewise, has its own level (+2/0) 1.30 eV above the valence-band top. The defect's state in DD-RSH-CAM lies only 0.12 eV lower than it would with such holes in such bonds far away, so they are taken as the host's, and that method counts no charge from +2 up. Whether a charge more positive than 0 is stable isn't known.", "At each structure's end our DFT code searched for a lower electronic state, with the net spin free. The atoms were held in that search, so it can miss a state that is lower only once they have moved. For the states that count it found none more than 0.03 eV lower.", "With r²SCAN, VASP also relaxed the states that are stable or nearly so in a larger supercell, of 144 atoms whose images lie 12.2 Å apart, and corrected them likewise. That changed their energies by −0.04 eV at +2, +0.02 eV at +1 and 0.00 eV at 0. DD-RSH-CAM wasn't run in that cell, and its energies at those charges are given the same changes. Any other charge takes the change of the nearest one that was repeated without a trapped carrier. Where its own hole is spread and not trapped, that state takes the change of the one without it.", "As the Fermi level rises through the gap, the defect's charge seems to go from +2 to 0. (+2/0) isn't settled, and came out 1.36 eV above the valence-band top and 3.30 eV below the conduction-band bottom. It takes more than one electron at once, but there the charge +1 lies 0.04 eV higher, so near that a negative U isn't shown. No negative state was found to be stable in the gap.", "Counting from the valence-band top, the study from r²SCAN's energies, in HSE06's gap of 3.6 eV, has (+2/0) at 0.47 eV. That puts (+2/0) 3.17 eV below HSE06's conduction-band bottom. Not all of that study's levels are settled.", "At a charge of 0, it has 6 O at 2.03 to 2.09 Å, where Ti had 6 O at 1.94 to 1.96 Å. At a charge of +2, it has 6 O at 1.96 to 2.26 Å, where Ti had 6 O at 1.94 to 1.96 Å, and one O atom has moved 0.8 Å towards the defect's site, and two O have formed a bond of 1.45 Å.", "The defect's own relaxation in DD-RSH-CAM gained 0.12 eV at +2, 0.13 eV at +1 and 0.03 eV at 0.", "The following capture's numbers are only for information, and aren't settled, since one of its two states isn't counted as stable. At a charge of +2 the defect can capture an electron from the conduction-band bottom, which frees 3.26 eV. Its luminescence isn't settled, since with the atoms held the charge of +1 didn't stay on the defect, so these numbers are only for information. The atoms then move, by 6.4 amu^½ Å in mass-weighted distance, and give 3.48 eV to phonons, which is more than that, so it gives off no light. Of that relaxation, 0.10 eV is the correction for the cell's size, mostly for the ions' polarisation beyond it. The motion and its forces are only those within the cell. By the forces that set off that motion, the phonons' mean energy is 8 meV, and so the Huang–Rhys factor is 438. The two states' parabolas cross 0.00 eV up, which is the classical barrier to capture without light. Any error in DD-RSH-CAM's gap passes into these energies. This capture is at the level (+2/+1), 1.40 eV above the valence-band top and 3.26 eV below the conduction-band bottom. That isn't among the levels above, since the state at a charge of +1 misses being stable by 0.04 eV where it comes nearest. In that state, with one unpaired electron and 82% of the atoms' spin on one O, it has 6 O at 2.01 to 2.27 Å, where Ti had 6 O at 1.94 to 1.96 Å.", "Where Hf has a partly filled d or f shell, its levels are less sure, since its starting structures and spins come from semilocal functionals, and a hybrid too can misplace such a shell."]}, "run_times": ["HSE06 single point, with a search for lower states, in our DFT code (72 atoms): 349 s on 8 vCPUs (AMD EPYC).", "HSE06 relaxation, with a search for lower states, in our DFT code, 2 runs (72 atoms): 170 to 978 s each on 8 vCPUs (AMD EPYC, Intel Xeon).", "HSE06 band edges of the host in our DFT code (6 atoms): 8 s on 16 vCPUs (AMD EPYC).", "HSE06 relaxation of the host's own cell in our DFT code (6 atoms): 70 s on 8 vCPUs (Intel Xeon).", "HSE06 band edges of the host in our DFT code (6 atoms): 18 s on 8 vCPUs (AMD EPYC).", "HSE06 relaxation, with a search for lower states, in our DFT code, 3 runs (72 atoms): 15 to 21 s each on one H200.", "DD-RSH-CAM single point, with a search for lower states, in our DFT code (72 atoms): 396 s on 8 vCPUs (AMD EPYC).", "DD-RSH-CAM relaxation, with a search for lower states, in our DFT code, 2 runs (72 atoms): 197 to 2,312 s each on 8 vCPUs (AMD EPYC, Intel Xeon).", "DD-RSH-CAM band edges of the host in our DFT code (6 atoms): 13 s on 16 vCPUs (AMD EPYC).", "DD-RSH-CAM relaxation of the host's own cell in our DFT code (6 atoms): 35 s on 8 vCPUs (AMD EPYC).", "DD-RSH-CAM band edges of the host in our DFT code (6 atoms): 32 s on 8 vCPUs (AMD EPYC).", "DD-RSH-CAM relaxation, with a search for lower states, in our DFT code, 3 runs (72 atoms): 26 to 37 s each on one H200.", "HSE06 single point, with a search for lower states, in our DFT code (72 atoms): 14 s on one H200.", "DD-RSH-CAM single point, with a search for lower states, in our DFT code (72 atoms): 25 s on one H200.", "HSE06 single point of a reference in our DFT code, 2 runs (2 atoms): 37 to 61 s each on 8 vCPUs (AMD EPYC).", "r²SCAN single point, with a search for lower states, in our DFT code, 3 runs (72 atoms): 30 to 113 s each on 8 vCPUs (AMD EPYC, Intel Xeon).", "r²SCAN single point of a reference in our DFT code, 2 runs (2 atoms): 6 to 7 s each on 8 vCPUs (AMD EPYC)."]}